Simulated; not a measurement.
{"material": "amorphous SiO₂/largely crystalline HfO₂ with an oxide layer of 75% Tl and 25% Sc", "family": "dipole layers between amorphous silica and largely crystalline hafnia", "design": {"dopant": "Sc", "codopant": "Tl", "share": 75}, "added_cations_1e14_per_cm2": {"Sc": 1.81, "Tl": 5.44}, "method": "Learned potentials made this structure. NEP89 quenched the two films, and PET-MAD relaxed them, and then, with every mass set to 25 u, melted the middle of the stack at 5000 K, held it at 3200 K for 4.5 ps, cooled it to 1400 K in 9 ps and then to 100 K, and relaxed it. r²SCAN at 500 eV (PAW, Γ point, dipole correction) then relaxed it for up to 12 steps, towards 0.12 eV/Å. Atoms tagged 0 stayed where the potentials put them, and those tagged 2 moved as one body. The undoped stacks' and crystalline oxides' values were calculated beforehand in the DFT code, with the same PAW files. A threshold shift is the vacuum step of a blank, which is the same stack with a layer of HfO₂, less this stack's.", "check_against_measurements": "This method missed its check: for six elements, differences between mean shifts were 0.32 V off, where 0.25 was allowed and predicting no change gives 0.44. That supports a large change's direction, and not its size. The other quantities are unchecked. Measured with Sc alone, in other stacks: −0.05 V for a whole film of its oxide, with fixed charge taken out (Adachi et al., ECS Transactions 11(4), 157, 2007). No measured shift was compared for Tl.", "limits": "There is no silicon channel, gate metal or fixed charge, and the layer was put at the interface by hand. The potentials have no explicit long-range electrostatics. PET-MAD's energies favour large dipoles more than r²SCAN's do, so it probably exaggerates differences between layers. The slab's free faces can set its gap. The melt's height is fixed by an assumed volume for each oxide, which the added thickness mostly repeats.", "note": "This is one small glass. Its step scatters from glass to glass by 0.6 to 1.2 V, depending on the layer, so only the mean of many is a prediction. A state's shares are as the DFT code divides it among the atoms, and another division would give other shares.", "zero_of_the_shifts": "The blank only adds HfO₂ to HfO₂, which should shift nothing, yet its vacuum step lies 0.26 ± 0.05 V from that of the stack with no layer, for an unknown cause. So the zero of these shifts is unsure by about that much, and those from the blank were mostly more negative than the measured ones.", "threshold_shift_of_all_cells_V": {"mean": -1.043, "standard_error": 0.072, "cells": 125, "mean_from_the_stack_with_no_layer": -0.776}, "r2SCAN": {"vacuum_step_hafnia_less_silica_eV": -1.061, "slab_gap_eV": 3.813, "highest_filled_state_shares": {"Si": 0.0, "O": 0.72, "Hf": 0.04, "Tl": 0.23, "Sc": 0.0}, "lowest_empty_state_shares": {"Si": 0.02, "O": 0.36, "Hf": 0.05, "Tl": 0.55, "Sc": 0.02}, "threshold_shift_V": -0.718, "largest_force_left_eV_per_angstrom": 0.099, "dopants": {"Sc": {"effective_coordination_number": 5.69, "oxygen_bond_angstrom": 2.141, "share_of_its_oxygens_on_Si": 0.46, "share_of_its_oxygens_on_Hf": 0.62}, "Tl": {"effective_coordination_number": 3.42, "oxygen_bond_angstrom": 2.673, "share_of_its_oxygens_on_Si": 0.59, "share_of_its_oxygens_on_Hf": 0.47}}, "Si_O_Si_bridges": 44, "oxygens_on_one_Si": 8, "O_O_bonds": 0}, "structure_from_the_learned_potentials": {"cell_angstrom": [10.5, 10.5, 29.0], "elements": "Si O O Si O O O O O O O O O O Si O O O O Si O Si O Si O O O Si O O Si O Si Si O O O O O Si O O Si Si Si Si Si O O O O O O Si Si O O O Si Si Si Si O O O O O O Si Si O O O O O Hf O O Hf Hf O O O Hf Hf O Hf O Hf O O Hf O O O O O O O O O O Hf Hf O Hf O Hf Hf Hf O O Hf O O O O O O O O Hf O O O O O O Hf O O Hf O Hf Hf O Hf O Hf Hf Hf O O O Tl Tl O Sc O Tl Sc Tl O Tl O O O Tl", "tags": "01100000110010110111111101010010011001101110101111100110110000110000011012222112121222122211122222122121112111112111221112112121122211112221212211111111111111", "positions_angstrom": [[5.218, 5.362, 7.977], [0.844, 6.138, 11.807], [7.909, 3.749, 9.271], [4.324, 3.213, 6.088], [1.137, 1.319, 5.903], [6.629, 0.207, 6.106], [0.399, 10.289, 8.058], [4.559, 6.758, 7.418], [5.024, 6.802, 11.773], [0.984, 1.46, 11.637], [2.836, 3.386, 5.446], [2.194, 7.564, 6.634], [0.834, 8.007, 9.869], [7.838, 1.337, 8.223], [1.495, 3.8, 9.098], [9.591, 5.835, 9.986], [4.456, 1.588, 6.216], [9.028, 9.205, 9.67], [4.86, 5.72, 14.145], [7.708, 0.149, 12.946], [5.492, 5.483, 9.569], [4.061, 10.136, 9.327], [2.77, 0.585, 9.725], [5.358, 1.036, 11.414], [0.028, 6.51, 5.485], [7.59, 9.694, 11.668], [10.154, 7.907, 7.639], [0.651, 6.398, 10.229], [5.563, 3.87, 5.212], [4.366, 4.037, 7.51], [9.867, 2.031, 11.845], [4.326, 9.26, 6.265], [7.028, 4.199, 5.913], [9.268, 4.581, 8.99], [9.162, 7.627, 11.873], [3.38, 8.829, 8.63], [7.637, 2.713, 6.122], [4.929, 10.114, 10.716], [1.615, 5.441, 9.253], [1.472, 2.885, 6.182], [3.135, 7.679, 13.514], [7.036, 7.534, 10.229], [7.091, 8.31, 14.686], [0.607, 7.782, 6.315], [4.607, 7.101, 13.314], [0.201, 0.11, 6.436], [8.221, 8.44, 10.87], [7.27, 5.351, 11.723], [9.054, 1.083, 12.968], [6.245, 0.944, 12.794], [7.699, 9.781, 14.315], [1.792, 2.91, 7.774], [9.182, 0.542, 6.125], [6.238, 6.238, 10.838], [7.726, 2.148, 9.614], [9.522, 5.233, 7.535], [6.282, 1.93, 10.385], [2.395, 3.181, 10.291], [10.381, 8.952, 8.871], [7.81, 1.194, 6.621], [5.103, 0.162, 6.658], [3.623, 8.076, 7.204], [10.424, 3.486, 9.294], [8.953, 1.661, 10.543], [5.194, 0.178, 8.266], [0.514, 9.245, 5.601], [6.644, 5.122, 7.208], [0.252, 3.848, 5.709], [9.777, 5.136, 5.948], [2.459, 1.672, 10.899], [9.857, 3.575, 12.24], [8.309, 4.967, 5.226], [9.737, 5.271, 14.517], [5.457, 8.47, 21.964], [5.459, 5.751, 21.779], [1.961, 7.006, 23.361], [1.96, 5.752, 21.779], [7.136, 8.1, 16.313], [9.189, 5.871, 19.621], [5.455, 1.75, 23.353], [8.234, 2.328, 18.816], [3.706, 0.457, 23.717], [5.351, 9.982, 17.961], [7.206, 9.588, 22.25], [0.208, 4.343, 22.267], [1.955, 3.225, 21.971], [3.871, 8.507, 18.29], [7.204, 2.897, 23.787], [8.954, 1.75, 23.355], [8.957, 3.228, 21.974], [0.16, 4.55, 20.209], [4.955, 5.447, 16.142], [0.377, 1.728, 19.363], [7.206, 8.152, 23.783], [1.951, 0.502, 21.766], [8.961, 5.756, 21.785], [8.954, 0.503, 21.766], [1.959, 8.472, 21.963], [7.164, 10.176, 19.998], [0.205, 2.897, 23.788], [5.456, 0.499, 21.765], [5.6, 8.262, 14.017], [3.707, 4.34, 22.26], [3.636, 3.132, 18.172], [10.08, 7.432, 16.58], [5.197, 5.988, 19.779], [3.709, 8.154, 23.782], [1.89, 5.531, 19.669], [7.234, 8.949, 18.215], [8.72, 6.141, 15.922], [7.194, 4.874, 19.969], [4.056, 7.214, 16.729], [5.458, 7.004, 23.362], [5.285, 4.901, 18.155], [3.714, 4.494, 20.158], [3.6, 1.803, 19.897], [7.204, 0.456, 23.722], [3.711, 5.709, 23.734], [3.788, 9.764, 20.066], [8.984, 10.058, 17.992], [5.631, 2.348, 18.396], [3.708, 9.588, 22.246], [2.497, 1.577, 17.688], [0.478, 6.882, 19.236], [7.208, 5.709, 23.74], [5.815, 7.673, 18.983], [8.958, 8.475, 21.972], [0.203, 9.772, 20.096], [9.165, 0.763, 19.62], [5.458, 3.224, 21.968], [0.215, 5.71, 23.743], [1.954, 1.75, 23.354], [6.935, 4.846, 16.197], [7.135, 3.813, 18.158], [5.291, 0.719, 19.619], [8.527, 7.663, 19.037], [0.209, 9.59, 22.248], [0.203, 0.455, 23.723], [8.96, 7.007, 23.368], [1.992, 0.55, 19.431], [7.207, 4.342, 22.265], [2.072, 4.462, 18.042], [3.705, 2.898, 23.783], [0.212, 8.153, 23.781], [1.995, 4.373, 13.039], [3.513, 9.602, 15.016], [8.868, 5.026, 17.827], [10.478, 8.568, 18.278], [1.995, 9.321, 18.094], [0.848, 8.633, 12.813], [9.204, 5.668, 12.526], [0.33, 2.769, 17.063], [7.919, 7.015, 14.208], [6.612, 3.745, 13.595], [3.866, 1.693, 11.799], [4.007, 3.78, 16.228], [3.394, 6.981, 19.535], [1.614, 6.151, 15.806]]}, "structure_after_r2SCAN": {"cell_angstrom": [10.5, 10.5, 29.0], "elements": "Si O O Si O O O O O O O O O O Si O O O O Si O Si O Si O O O Si O O Si O Si Si O O O O O Si O O Si Si Si Si Si O O O O O O Si Si O O O Si Si Si Si O O O O O O Si Si O O O O O Hf O O Hf Hf O O O Hf Hf O Hf O Hf O O Hf O O O O O O O O O O Hf Hf O Hf O Hf Hf Hf O O Hf O O O O O O O O Hf O O O O O O Hf O O Hf O Hf Hf O Hf O Hf Hf Hf O O O Tl Tl O Sc O Tl Sc Tl O Tl O O O Tl", "tags": "01100000110010110111111101010010011001101110101111100110110000110000011012222112121222122211122222122121112111112111221112112121122211112221212211111111111111", "positions_angstrom": [[5.218, 5.362, 7.977], [0.834, 6.148, 11.816], [7.912, 3.758, 9.269], [4.324, 3.213, 6.088], [1.137, 1.319, 5.903], [6.629, 0.207, 6.106], [0.399, 10.289, 8.058], [4.559, 6.758, 7.418], [4.992, 7.006, 11.623], [0.978, 1.494, 11.607], [2.836, 3.386, 5.446], [2.194, 7.564, 6.634], [0.824, 8.017, 9.87], [7.838, 1.337, 8.223], [1.503, 3.814, 9.093], [9.597, 5.836, 9.984], [4.456, 1.588, 6.216], [9.019, 9.257, 9.622], [4.696, 5.951, 13.96], [7.72, 0.189, 12.901], [5.474, 5.496, 9.558], [4.057, 10.14, 9.324], [2.77, 0.594, 9.718], [5.357, 1.046, 11.394], [0.028, 6.51, 5.485], [7.584, 9.735, 11.623], [10.154, 7.907, 7.639], [0.659, 6.405, 10.243], [5.563, 3.87, 5.212], [4.366, 4.037, 7.51], [9.859, 2.056, 11.802], [4.326, 9.26, 6.265], [7.028, 4.199, 5.913], [9.277, 4.58, 8.991], [9.144, 7.665, 11.783], [3.38, 8.829, 8.63], [7.637, 2.713, 6.122], [4.928, 10.119, 10.71], [1.608, 5.454, 9.246], [1.472, 2.885, 6.182], [3.132, 8.077, 13.3], [7.036, 7.59, 10.12], [7.068, 8.367, 14.558], [0.607, 7.782, 6.315], [4.54, 7.35, 13.143], [0.201, 0.11, 6.436], [8.202, 8.488, 10.802], [7.209, 5.448, 11.674], [9.063, 1.12, 12.936], [6.246, 0.959, 12.772], [7.746, 9.824, 14.268], [1.792, 2.91, 7.774], [9.182, 0.542, 6.125], [6.204, 6.338, 10.77], [7.716, 2.159, 9.601], [9.522, 5.233, 7.535], [6.269, 1.943, 10.362], [2.415, 3.195, 10.272], [10.381, 8.952, 8.871], [7.81, 1.194, 6.621], [5.103, 0.162, 6.658], [3.623, 8.076, 7.204], [10.435, 3.488, 9.294], [8.941, 1.661, 10.518], [5.194, 0.178, 8.266], [0.514, 9.245, 5.601], [6.644, 5.122, 7.208], [0.252, 3.848, 5.709], [9.777, 5.136, 5.948], [2.465, 1.695, 10.882], [9.822, 3.602, 12.179], [8.309, 4.967, 5.226], [9.73, 5.346, 14.396], [5.377, 8.628, 21.726], [5.378, 5.909, 21.542], [1.88, 7.163, 23.124], [1.879, 5.91, 21.542], [7.073, 8.108, 16.173], [9.116, 6.012, 19.41], [5.375, 1.908, 23.115], [8.125, 2.452, 18.604], [3.625, 0.615, 23.48], [5.284, 10.128, 17.722], [7.126, 9.746, 22.012], [0.127, 4.501, 22.029], [1.874, 3.383, 21.733], [3.797, 8.65, 18.077], [7.123, 3.055, 23.549], [8.874, 1.908, 23.118], [8.876, 3.386, 21.737], [0.089, 4.693, 19.975], [4.895, 5.595, 15.931], [0.293, 1.865, 19.094], [7.126, 8.31, 23.546], [1.87, 0.659, 21.528], [8.88, 5.914, 21.548], [8.873, 0.661, 21.529], [1.878, 8.63, 21.725], [7.082, 10.316, 19.774], [0.124, 3.054, 23.551], [5.375, 0.657, 21.528], [5.599, 8.434, 13.863], [3.626, 4.498, 22.022], [3.548, 3.28, 17.932], [10.008, 7.562, 16.368], [5.109, 6.133, 19.552], [3.628, 8.311, 23.544], [1.807, 5.675, 19.425], [7.158, 9.077, 18.024], [8.676, 6.218, 15.762], [7.113, 5.003, 19.749], [4.01, 7.372, 16.526], [5.377, 7.162, 23.124], [5.226, 5.064, 17.924], [3.63, 4.635, 19.914], [3.509, 1.949, 19.644], [7.123, 0.613, 23.485], [3.63, 5.866, 23.497], [3.712, 9.923, 19.83], [8.894, 10.194, 17.762], [5.536, 2.5, 18.161], [3.627, 9.746, 22.008], [2.418, 1.725, 17.427], [0.395, 7.021, 18.998], [7.128, 5.867, 23.502], [5.73, 7.837, 18.816], [8.878, 8.632, 21.734], [0.128, 9.92, 19.855], [9.085, 0.904, 19.386], [5.377, 3.382, 21.73], [0.135, 5.867, 23.505], [1.873, 1.908, 23.116], [6.863, 4.924, 15.957], [7.053, 3.944, 17.937], [5.212, 0.868, 19.38], [8.455, 7.804, 18.842], [0.128, 9.748, 22.01], [0.122, 0.613, 23.485], [8.88, 7.165, 23.13], [1.908, 0.693, 19.18], [7.126, 4.5, 22.027], [2.003, 4.631, 17.778], [3.624, 3.056, 23.546], [0.131, 8.311, 23.544], [1.675, 4.228, 13.209], [3.644, 10.038, 14.801], [8.788, 5.151, 17.625], [10.401, 8.715, 18.05], [1.926, 9.466, 17.854], [0.81, 8.773, 12.756], [9.152, 5.731, 12.432], [0.258, 2.879, 16.782], [7.853, 7.062, 14.046], [6.332, 3.832, 13.421], [3.866, 1.694, 11.789], [3.95, 3.929, 15.985], [3.31, 7.12, 19.296], [1.595, 6.471, 15.578]]}, "run_times": ["melt and quench of 2 cells with the learned potential PET-MAD, 64 runs (158 atoms): 2,250 to 5,019 s each on 4 vCPUs (AMD EPYC, Intel Xeon).", "r²SCAN relaxation, 125 runs (158 atoms): 89 to 966 s each on 16 vCPUs (AMD EPYC, Intel Xeon).", "HSE06 single point, 4 runs (158 atoms): 521 to 695 s each on 16 vCPUs (AMD EPYC, Intel Xeon)."]}